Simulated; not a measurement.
{"formula": "Mg2Mn3O8", "space_group": "C2/m", "property": "altermagnetism and spin splitting", "method": {"name": "r²SCAN+U (U = 1.7 eV on Mn)", "program": "dft", "known_error": "Its classing of a given order agreed with a second analysis for all 137 antiferromagnets in our tests, so it is as sure as the calculated order and structure."}, "notes": ["The remaining notes are on the crystal's structure and ground state.", "In our tests on oxides, the gap in r²SCAN with a U missed measured ones by 0.5 eV on average, and was about as often too wide as too narrow.", "r²SCAN+U can choose the wrong magnetic order, or give one to a crystal that really has none."], "structure": {"cell": {"a": 10.092, "b": 5.678, "c": 4.829, "beta": 107.95}, "sites": [["Mg", "4i", 0.279, 0, 0.8577], ["Mn", "2a", 0, 0, 0], ["Mn", "4h", 0, 0.2604, 0.5], ["O", "4i", 0.1036, 0, 0.4016], ["O", "4i", 0.3932, 0, 0.5777], ["O", "8j", 0.1133, 0.2268, 0.8921]], "relaxed_in": "r²SCAN+U (U = 1.7 eV on Mn)", "starting_structure": "a calculated one from the Materials Project"}, "values": {"is_altermagnet": false, "largest_spin_moment_within_a_sphere_μB": 2.63}, "ground_state": {"method": "r²SCAN+U", "program": "dft", "energy_above_hull_meV_per_atom": 6, "magnetic_order": "antiferromagnetic"}, "notes_on_the_results": {"notes": ["In the calculated order, spins are opposed in all of the Mn2–Mn2 pairs at 2.72 Å and in none of the Mn1–Mn2 pairs at 2.83 Å. An element's sites are numbered as they come in the structure. The real crystal's pattern can be another.", "It isn't an altermagnet, since a translation takes one spin's atoms to the other's, which makes the two spins' bands the same at every k-point. None of the orders that were searched is one.", "The remaining notes are on the crystal's structure and ground state.", "The crystal lies 6 meV per atom above another structure of this formula, one built by analogy with a form of Ca₂Pt₃O₈, in space group R-3m."]}}